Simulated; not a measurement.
{"formula": "BaCaAu2Sn2", "space_group": "P-3m1", "property": "Bader charges", "method": {"name": "r²SCAN, with Bader's analysis of the density", "program": "our DFT code", "known_error": "In our tests on over 100 crystals, our DFT code's and VASP's mean charges of an element differed by 0.01 e in the median, and by about 0.3 e at most, in perchlorates, where our DFT code's match a calculation with all the electrons."}, "notes": ["A Bader charge is not an oxidation state: in a salt it's usually smaller, and in an alloy it also counts how the atoms share the space.", "Our own script averages the atoms' charges, and gives any maximum of the density on a bond between two like atoms of a non-metal or metalloid to those atoms.", "Electrons between the atoms, as in an electride, count as an atom's unless the density has a maximum there.", "The values leave out spin–orbit coupling."], "values": {"mean_charges_e": {"Ba": 1.31, "Ca": 1.38, "Au": -1.18, "Sn": -0.17}, "mean_basin_volumes_Å3": {"Ba": 29.5, "Ca": 13.2, "Au": 30.8, "Sn": 29.4}}, "structure": {"cell": {"a": 4.835, "c": 8.053}, "sites": [["Ba", "1a", 0, 0, 0], ["Ca", "1b", 0, 0, 0.5], ["Au", "2d", "1/3", "2/3", 0.3151], ["Sn", "2d", "1/3", "2/3", 0.7041]], "relaxed_in": "r²SCAN", "starting_structure": "a calculated one from the Alexandria database"}, "ground_state": {"method": "r²SCAN", "program": "our DFT code", "energy_above_hull_meV_per_atom": 8, "magnetic_order": "none"}, "run_times": {"this_property": ["Our DFT code, r²SCAN single point with Bader charges (6 atoms, 600 k-points): 16 s on 4 vCPUs (AMD EPYC)."]}}